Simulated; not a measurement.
{"formula": "Ba3BP3O12", "space_group": "Ibca", "property": "elastic stiffness", "method": {"name": "r²SCAN, from the stresses under strains of about 1% with the atoms relaxed, at 0 K", "program": "dft", "known_error": "In our tests of r²SCAN on semiconductors and insulators without moments, the bulk modulus was typically 6% from the measured one (167 crystals), and the shear modulus 4%, mostly too high (57)."}, "notes": ["The constants are the independent ones, in Voigt's notation, with x along a and y in the plane of a and b.", "The first three moduli are a polycrystal's, as Hill's means of Reuss's and Voigt's bounds, and they give the sound speeds and the Debye temperature. The hydrostatic bulk modulus is a single crystal's, in the limit of zero pressure. The minimum conductivity is Cahill's estimate of what vibrations alone would carry in the same solid fully disordered, at high temperature, and isn't the crystal's.", "An elastically stable crystal can still have unstable vibrations.", "The remaining notes are on the crystal's structure and ground state.", "The gap in r²SCAN is typically 20 to 30% too narrow, by our tests."], "structure": {"cell": {"a": 7.094, "b": 14.318, "c": 22.33}, "sites": [["Ba", "8d", 0.25, 0.0676, 0], ["Ba", "16f", 0.1496, 0.1133, 0.3238], ["B", "8e", 0, 0.25, 0.0833], ["P", "8d", 0.25, 0.3226, 0], ["P", "16f", 0.1624, 0.1231, 0.1597], ["O", "16f", -0.0014, 0.1645, 0.1177], ["O", "16f", 0.0516, 0.0752, 0.2095], ["O", "16f", 0.0982, 0.1175, 0.4719], ["O", "16f", 0.1714, 0.2502, 0.5463], ["O", "16f", 0.2078, 0.2002, 0.8185], ["O", "16f", 0.2284, 0.0516, 0.878]], "relaxed_in": "r²SCAN", "starting_structure": "a measured one from the Crystallography Open Database"}, "values": {"bulk_modulus_GPa": 65.9, "shear_modulus_GPa": 28.6, "young_modulus_GPa": 75.0, "poisson_ratio": 0.31, "elastically_stable": true, "elastic_constants_GPa": {"C11": 116, "C12": 35.1, "C13": 37.1, "C22": 143, "C23": 41.8, "C33": 110, "C44": 27.4, "C55": 16.0, "C66": 24.6}, "density_g_per_cm3": 4.15, "hydrostatic_bulk_modulus_GPa": 65.5, "bulk_modulus_bounds_GPa": [65.5, 66.3], "shear_modulus_bounds_GPa": [26.7, 30.6], "universal_anisotropy_index": 0.75, "bulk_over_shear_modulus": 2.3, "young_moduli_along_x_y_z_GPa": [100, 123, 90.7], "linear_compressibilities_along_x_y_z_per_TPa": [5.6, 3.93, 5.73], "longitudinal_sound_speed_km_per_s": 5.01, "transverse_sound_speed_km_per_s": 2.63, "mean_sound_speed_km_per_s": 2.94, "debye_temperature_K": 355, "minimum_lattice_thermal_conductivity_W_per_m_K": 0.94}, "measured": ["Measured: density 4.208 g/cm³ (orthorhombic).", "Measured: density 4.209 g/cm³ (orthorhombic, calculated from X-ray cell).", "Measured: density 4.17 g/cm³ (orthorhombic, calculated from X-ray cell)."], "ground_state": {"method": "r²SCAN", "program": "dft", "energy_above_hull_meV_per_atom": 3, "magnetic_order": "none"}, "run_times": {"this_property": ["r²SCAN relaxation in a fixed cell for the elastic constants, 7 runs (76 atoms, 24 k-points): from 40 s (4 steps) to 1.9 min (7 steps) on 16 vCPUs (AMD EPYC), summing to 9.7 min."]}}